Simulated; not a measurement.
{"formula": "Nb3SeI3Cl4", "space_group": "P3m1", "property": "spin–orbit splittings at the band edges", "method": {"name": "r²SCAN with spin–orbit coupling", "program": "dft", "known_error": "In our tests on 11 semiconductors with no atom heavier than tellurium, r²SCAN's split-off energies were typically 5% under the measured ones (in Carrier and Wei, arXiv:cond-mat/0403409), while its gaps are usually too narrow, and its spin splittings have had only one test against measurement (Sakano et al., arXiv:1205.3005)."}, "notes": ["The bands, and so the gap, were made self-consistent with spin–orbit coupling, with no atom moved.", "Coordinates of k are in the reciprocal axes of the conventional cell."], "caution": "The crystal's structure or ground state is in some doubt; see the notes after the results.", "structure": {"cell": {"a": 7.269, "c": 6.403}, "sites": [["Nb", "3d", 0.1326, 0.8674, 0], ["Se", "1a", 0, 0, 0.2926], ["I", "3d", 0.5027, 0.4973, 0.2525], ["Cl", "1b", "1/3", "2/3", 0.8102], ["Cl", "3d", 0.8378, 0.1622, 0.7586]], "relaxed_in": "r²SCAN+rVV10", "starting_structure": "a calculated one, made by putting other elements into a structure from the Materials Project or the Crystallography Open Database and relaxing it with the learned potential PET-OMat"}, "values": {"r²SCAN_gap_without_the_coupling_eV": 0.99, "r²SCAN_gap_with_the_coupling_eV": 0.92, "valence_top_at": "near k = (0, 0, 0.08)", "conduction_bottom_at": "near k = (0.42, 0, 0)", "valence_spin_splitting_meV": 12, "valence_spin_splitting_coefficient_α_eV_Å": 0.08, "conduction_spin_splitting_meV": 3, "conduction_spin_splitting_coefficient_α_eV_Å": 0.07}, "ground_state": {"method": "r²SCAN+rVV10", "program": "dft", "energy_above_hull_meV_per_atom": 37, "magnetic_order": "none"}, "notes_on_the_results": {"notes": ["Without the coupling, neither edge is a threefold level that lies clear of the other bands, so no split-off energy is given.", "Spins at the valence edge: the band's two branches lie 12 meV apart. The edge lies 0.082 Å⁻¹ from Γ, where time reversal makes them meet, and 3.5 meV higher than the band there. Near Γ they part by 2αk, with a linear coefficient α of 0.08 eV Å along [0 0 1] and next to nothing across it. The two branches carry next to no spin.", "Spins at the conduction edge: the band's two branches lie 2.5 meV apart. The edge lies 0.083 Å⁻¹ from M, where time reversal makes them meet, and under 1 meV lower than the band there. Near M they part by 2αk, with a linear coefficient α of 0.07 eV Å along [0 1 0], under 0.05 roughly along [1 1 3], and next to nothing at right angles to both. The edge was found in a direction in which α is under 0.05 eV Å. The spins mix Rashba's pattern with Dresselhaus's. Their component along any one axis makes up at most 72% of their squared length, with each direction of k weighted by its splitting squared. The points that are equivalent to it, or nearly, have other axes, and over them all the share is 50%. Rashba's pattern makes up 69% of the spins' squared length, with the same weights.", "The remaining notes are on the crystal's structure and ground state.", "At its size, the gap in r²SCAN+rVV10 is typically 20 to 40% too narrow, by our tests, and can be under half the real one."]}, "run_times": {"this_property": ["r²SCAN single point, 2 runs (11 atoms): 10 s (48 k-points) and 14 s (150 k-points) on 4 vCPUs (Intel Xeon).", "r²SCAN single point with band energies, 4 runs (11 atoms, 48 k-points): from 11 s to 18 s (both of those: bands at 15 k-points) on 4 vCPUs (Intel Xeon), summing to 59 s.", "r²SCAN+SOC single point with band energies (11 atoms, 48 k-points, with a search for the band edges over many further k-points): 52 s on 16 vCPUs (Intel Xeon).", "Together these used 19 vCPU-minutes."]}}